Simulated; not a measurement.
{"formula": "Na3MoO4F", "space_group": "Pnma", "property": "large polarons", "method": {"name": "r²SCAN, by Fröhlich's model and Feynman's solution of it, from the band masses, the Born charges and the vibrations at Γ", "program": "dft", "known_error": "In our tests on six simple semiconductors and halides, the electrons' coupling lay within 20% of the value that follows from measurements in five (listed by Devreese, arXiv:cond-mat/0004497) and was half of it in CuCl (whose measured phonon we took from memory), and holes, edges of d or f bands and compounds of Pb, Bi or Po weren't tested."}, "notes": ["Masses are in electron masses, at the polar phonons' energy from each band edge, and α is the Fröhlich coupling. The model leaves out short-range forces, which can trap a carrier whatever its α.", "Here k is in the reciprocal vectors of the cell that is given.", "The remaining notes are on the crystal's structure and ground state.", "In a wide-gap oxide of Ti, V, Nb, Ta, Mo or W, the gap in r²SCAN is typically 0 to 15% below the measured edge of absorption, by our tests."], "values": {"electron_frohlich_coupling": 12.4, "electron_polaron_binding_meV": null, "electron_polaron_mass_m_e": null, "hole_frohlich_coupling": 10.5, "hole_polaron_binding_meV": null, "hole_polaron_mass_m_e": null, "mean_longitudinal_polar_phonon_meV": 45}, "structure": {"cell": {"a": 5.544, "b": 7.48, "c": 12.807}, "sites": [["Na", "4c", 0.2259, 0.25, 0.1074], ["Na", "8d", 0.2251, 0.54, 0.8204], ["Mo", "4c", 0.2087, 0.25, 0.5844], ["O", "4c", 0.3228, 0.25, 0.4558], ["O", "4c", 0.3883, 0.25, 0.9201], ["O", "8d", 0.189, 0.5573, 0.1508], ["F", "4c", 0.0044, 0.25, 0.268]], "relaxed_in": "r²SCAN", "starting_structure": "a calculated one from the Materials Project"}, "ground_state": {"method": "r²SCAN", "program": "dft", "energy_above_hull_meV_per_atom": 15, "magnetic_order": "none"}, "notes_on_the_results": {"notes": ["ε∞ is 2.42 and ε₀ is 5.68, and 1/ε∞ − 1/ε₀, as a mean over directions, is 0.237. The longitudinal polar modes that screen most lie between 18 and 115 meV. One mean stands for them only roughly.", "Electrons, at the zone-boundary point k = (0.5, 0, 0): the conductivity mass is 7.0, and α uses ⟨√m⟩² = 8.6, over 4 bands. Summed over the polar modes, α is 12.42, and with a mean phonon of 46 meV the length √(ħ/2mω) is 3.1 Å. The polaron is bound by 878 meV, and its mass is 4600. With the band's anisotropy, the coupling adds to the polaron's mass, to first order, as α = 17.07 would in a round band. The bands' mixing, which is left out, would make the polaron heavier. By direction and band, the masses run from about 2.8 to 150 or more, so one mass stands for them only roughly. The polaron's binding and mass count as no value, since so strongly coupled a carrier may well trap itself and hop, which a large polaron's model doesn't describe.", "Holes, at Γ: the conductivity mass is 4.6, and α uses ⟨√m⟩² = 6.1. Summed over the polar modes, α is 10.54, and with a mean phonon of 46 meV the length √(ħ/2mω) is 3.7 Å. The polaron is bound by 667 meV, and its mass is 1400. With the band's anisotropy, the coupling adds to the polaron's mass, to first order, as α = 15.87 would in a round band. By direction and band, the masses run from about 1.7 to 34 or more, so one mass stands for them only roughly. The polaron's binding and mass count as no value, since so strongly coupled a carrier may well trap itself and hop, which a large polaron's model doesn't describe. Many carriers would lie further from the edge than the band was followed, so the conductivity mass and the polaron's mass are rough. Another valley at a point near k = (0.47, 0.39, 0.06), 0.08 eV further from the gap, is left out.", "Each band within 0.12 eV of an edge is calculated out to 0.4 Å⁻¹ from it, and interpolated smoothly between the calculated directions. The conductivity mass is from the carriers' mean squared speed in those bands, by Boltzmann's weights. Their kT is set to two fifths of the phonons' energy, so that a parabolic band's current would be carried at that energy.", "For the coupling and the range of masses, a band is taken as a parabola in each direction, which understates α and the polaron's mass where it flattens further out. Where it doesn't reach the phonons' energy, the parabola is fitted where it comes nearest to that, and is rough. In the coupling, a split-off band counts by its Boltzmann factor at 300 K, or is left out if it's over 0.04 eV away and flat in some direction. A polaron's mass is the conductivity mass times the factor that Feynman's whole solution gives for the ellipsoid that best fits its band."]}, "run_times": {"this_property": ["r²SCAN DFPT Γ-point phonons, permittivity and Born charges with their ground state (36 atoms, 16 k-points, further k-points of its own for the field's response): 3.4 min on 16 vCPUs (Intel Xeon).", "r²SCAN single point with band energies, 5 runs (36 atoms, 16 k-points): from 12 s (bands at 11 k-points) to 35 s (bands at 56 k-points) on 16 vCPUs, summing to 2.0 min.", "Together these used 88 vCPU-minutes."]}}